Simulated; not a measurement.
{"formula": "Ce2PuO6", "space_group": "P-3m1", "property": "band gap", "method": {"name": "HSE06, without phonons or spin–orbit coupling", "program": "dft", "known_error": "We have no test on such magnets, and in our tests on four magnetic dioxides of actinides HSE06 missed the measured gap by 0.3 eV on average."}, "notes": ["The least direct gap is taken within one spin.", "Spin–orbit coupling, which is left out, splits a partly filled f shell, and may change this gap markedly.", "The remaining notes are on the crystal's structure and ground state.", "A partly filled 5f shell has several states in r²SCAN, and a calculation can end in one that is up to 0.1 eV per atom above the lowest, with another gap and another ranking of the magnetic orders.", "r²SCAN puts the filled 5f levels of plutonium too high and the empty ones too low, so the real gap may be much wider than r²SCAN's, as it was by 1.5 to 2 eV in our tests of three dioxides.", "r²SCAN can choose the wrong magnetic order, or give one to a crystal that really has none."], "caution": "The crystal's structure or ground state is in some doubt; see the notes after the results.", "structure": {"cell": {"a": 3.813, "c": 9.507}, "sites": [["Ce", "2d", "1/3", "2/3", 0.3323], ["Pu", "1a", 0, 0, 0], ["O", "2c", 0, 0, 0.2466], ["O", "2d", "1/3", "2/3", 0.08], ["O", "2d", "1/3", "2/3", 0.5841]], "relaxed_in": "r²SCAN", "starting_structure": "a calculated one, made by putting other elements into a structure from the Materials Project or the Crystallography Open Database and relaxing it with the learned potential PET-OMat"}, "values": {"band_gap_eV": 2.47, "gap_type": "indirect", "valence_top_at": "Γ", "conduction_bottom_at": "L", "least_direct_gap_eV": 2.68, "least_direct_gap_at": "Γ", "band_gap_with_spin_orbit_eV": null}, "ground_state": {"method": "r²SCAN", "program": "dft", "energy_above_hull_meV_per_atom": 3, "band_gap_eV": 0.89, "band_gap_with_spin_orbit_eV": 0.63, "magnetic_order": "ferromagnetic", "kind_of_order_is_decided_in_this_method": false}, "notes_on_the_results": {"notes": ["Both edges belong to the majority spin.", "HSE06 with spin–orbit coupling isn't set up here for magnets. The change that the coupling makes in r²SCAN would leave a gap of 2.22 eV, but what it does to this partly filled shell there needn't hold in HSE06.", "The remaining notes are on the crystal's structure and ground state.", "The ground state's moments on plutonium are the spins alone, without the orbital moments that spin–orbit coupling brings. The real moments on plutonium, and their order, may be quite different, or they may vanish.", "The magnetic order is undecided, since the lowest states are too close to rank with confidence.", "The gap depends on the order: in r²SCAN and on the same k-points, another state, with opposed spins and no net moment, has a gap that is 0.06 eV wider. Its orbitals stay ordered only under a strain of 1.5%, more than they cause, so that was kept, and its energy is a little above its minimum.", "A distortion to a lower symmetry strains the crystal by up to 1.1%, which is averaged out in the structure that is given."]}, "run_times": {"this_property": ["HSE06 single point, 2 runs (9 atoms, 72 k-points, spin-polarised): 1.9 to 7.4 min each on 16 vCPUs (Intel Xeon).", "PBEsol+U single point, 2 runs (9 atoms, 30 k-points, spin-polarised): 15 to 91 s each on 4 vCPUs (Intel Xeon).", "PBEsol+U search for the lowest filling of the orbitals (9 atoms, 30 k-points, spin-polarised, light settings): 90 s on 4 vCPUs (Intel Xeon).", "Together these used 2.7 vCPU-hours."]}}